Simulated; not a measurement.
{"formula": "CdIn2Se4", "space_group": "I-42m", "property": "Seebeck coefficient against doping and temperature", "of": {"carriers": "holes"}, "method": {"name": "Boltzmann equation at a constant relaxation time, on r²SCAN's bands with spin–orbit coupling and without rVV10", "program": "The DFT code and BoltzTraP2 26.3.1", "known_error": "In our only tests with gaps over 1 eV in r²SCAN, on three oxides and TiCoSb, whose gaps reach 2.2 eV, it fell short of all 14 measured coefficients, typically by a third."}, "notes": ["BoltzTraP2 interpolated the bands from 107 k-points that symmetry leaves distinct, and misses further points near the edges by about 2 meV.", "Each mass is that of one parabolic band with as many holes and the same conductivity or Seebeck coefficient.", "The values without an axis are for grains of all orientations side by side.", "While one sign of carrier conducts, the coefficient depends on how the relaxation time changes with energy, and not on its length. The second set of values has scattering in proportion to the density of states, which in doped crystals missed measurements by more, nearly always falling short, and sometimes had the wrong sign.", "Doping only moves the Fermi level in the static crystal's bands, which is crude at 10²¹ per cm³. Phonon drag and polarons are left out, and whether the crystal can be so doped or so heated isn't calculated.", "The remaining notes are on the crystal's structure and ground state.", "The gap in r²SCAN+rVV10 is typically 20 to 30% too narrow, by our tests."], "caution": "Some of these results are doubtful; see the notes after them.", "structure": {"cell": {"a": 5.789, "c": 11.852}, "sites": [["Cd", "2a", 0, 0, 0], ["In", "4d", 0, 0.5, 0.25], ["Se", "8i", 0.2226, 0.2226, 0.3845]], "relaxed_in": "r²SCAN+rVV10", "starting_structure": "a calculated one from the Materials Project"}, "values": {"net_doping_per_cm3": [1e+18, 1e+19, 1e+20, 1e+21], "seebeck_coefficient_microvolt_per_K": {"300 K": [450, 270, 146, 55], "600 K": [617, 422, 243, 107], "900 K": [694, 502, 311, 149]}, "seebeck_coefficient_with_scattering_by_density_of_states_microvolt_per_K": {"300 K": [321, 141, 53, 16], "600 K": [473, 280, 125, 37], "900 K": [465, 368, 189, 63]}, "seebeck_coefficient_by_axis_microvolt_per_K": {"a": {"300 K": [442, 263, 144, 56], "600 K": [615, 420, 244, 110], "900 K": [695, 503, 312, 151]}, "c": {"300 K": [479, 294, 150, 51], "600 K": [623, 426, 243, 101], "900 K": [690, 498, 306, 142]}}, "conductivity_over_relaxation_time_1e18_per_ohm_m_s": {"300 K": [0.042, 0.39, 3.2, 28], "600 K": [0.032, 0.32, 3.1, 26], "900 K": [0.028, 0.28, 2.8, 24]}, "conductivity_over_relaxation_time_by_axis_1e18_per_ohm_m_s": {"a": {"300 K": [0.048, 0.44, 3.5, 31], "600 K": [0.036, 0.35, 3.3, 29], "900 K": [0.031, 0.31, 3.0, 27]}, "c": {"300 K": [0.029, 0.28, 2.7, 22], "600 K": [0.026, 0.26, 2.5, 21], "900 K": [0.023, 0.22, 2.2, 19]}}, "undoped_seebeck_coefficient_microvolt_per_K": {"600 K": -679, "900 K": -449}, "undoped_seebeck_coefficient_with_scattering_by_density_of_states_microvolt_per_K": {"600 K": -954, "900 K": -636}, "undoped_seebeck_coefficient_by_axis_microvolt_per_K": {"a": {"600 K": -661, "900 K": -435}, "c": {"600 K": -723, "900 K": -482}}, "undoped_conductivity_over_relaxation_time_1e18_per_ohm_m_s": {"600 K": 5.5e-05, "900 K": 0.0045}, "undoped_conductivity_over_relaxation_time_by_axis_1e18_per_ohm_m_s": {"a": {"600 K": 5.7e-05, "900 K": 0.0047}, "c": {"600 K": 4.9e-05, "900 K": 0.004}}, "undoped_carriers_of_each_sign_per_cm3": {"600 K": 270000000000000.0, "900 K": 2.4e+16}, "fermi_level_below_the_valence_band_top_eV": {"300 K": [-0.06, 0.0, 0.09, 0.27], "600 K": [-0.21, -0.09, 0.05, 0.25], "900 K": [-0.39, -0.21, -0.02, 0.21]}, "conductivity_mass_in_electron_masses": {"300 K": [0.68, 0.72, 0.87, 1.0], "600 K": [0.87, 0.88, 0.92, 1.1], "900 K": [1.0, 1.0, 1.0, 1.2]}, "seebeck_mass_in_electron_masses": {"300 K": [0.72, 0.8, 1.3, 1.9], "600 K": [1.3, 1.3, 1.5, 2.0], "900 K": [1.6, 1.6, 1.7, 2.0]}, "highest_power_factor_over_relaxation_time_1e10_W_per_m_K2_s": {"300 K": 8.8, "600 K": 30, "900 K": 53}, "doping_at_that_power_factor_per_cm3": {"300 K": 4e+20, "600 K": 1e+21, "900 K": 1e+21}, "seebeck_coefficient_at_that_power_factor_microvolt_per_K": {"300 K": 85, "600 K": 107, "900 K": 149}, "with_a_coefficient_of_at_least_100_microvolt_per_K": {"highest_power_factor_over_relaxation_time_1e10_W_per_m_K2_s": {"300 K": 8.6}, "doping_at_that_power_factor_per_cm3": {"300 K": 3e+20}, "seebeck_coefficient_at_that_power_factor_microvolt_per_K": {"300 K": 102}}, "gap_of_these_bands_eV": 1.13}, "ground_state": {"method": "r²SCAN+rVV10", "program": "dft", "energy_above_hull_meV_per_atom": 0, "magnetic_order": "none"}, "notes_on_the_results": {"notes": ["The bands have a gap of 1.13 eV, against a gap of 1.24 eV without spin–orbit coupling.", "Within 0.3 eV of their top, the valence bands have maxima at Γ (one valley) and at Γ (one valley, 0.11 eV lower).", "The undoped values hang on the gap, and the coefficient above all on the assumption that electrons and holes have the same relaxation time. At 600 and 900 K they hold only for a perfect crystal, since a real one's defects can outnumber so few carriers. At 600 K the coefficient can be tens of μV/K off, since the sums count no state over 18 kT from the Fermi level. At 300 K the gap is too wide for the sums to give them.", "The highest power factor is sought among the dopings of 10¹⁷ to 10²¹ per cm³ that give the coefficient the carriers' own sign, and leave the Fermi level within 0.5 eV of the gap. At 600 and 900 K it is still rising at one of those limits. At 300 K its coefficient is under 100 μV/K in size, so the carriers' own conduction of heat would leave a poor thermoelectric."]}, "run_times": {"this_property": ["r²SCAN single point, 2 runs (7 atoms): 8 s (75 k-points) and 11 s (200 k-points) on 4 vCPUs (AMD EPYC).", "r²SCAN single point with band energies, 2 runs (7 atoms, 75 k-points): 7 s (bands at 3 k-points) and 13 s (bands at 49 k-points) on 4 vCPUs (AMD EPYC).", "r²SCAN+SOC single point with band energies, 3 runs (7 atoms, 75 k-points): from 12 s (bands at 27 k-points) to 20 s (bands at 34 k-points) on 16 vCPUs, summing to 47 s.", "r²SCAN+SOC single point with band energies (7 atoms, 75 k-points, bands at 12 k-points): 15 s on 4 vCPUs (AMD EPYC).", "BoltzTraP2, band interpolation and Boltzmann transport (7 atoms, 8 bands, 107 irreducible k-points): 7 s on 4 vCPUs (AMD EPYC).", "BoltzTraP2, band interpolation and search for valleys (7 atoms, 8 bands, 107 irreducible k-points): 7 s on 4 vCPUs (AMD EPYC).", "Together these used 17 vCPU-minutes."]}}